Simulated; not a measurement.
{"formula": "Mn2Pd6Sn", "space_group": "P-1", "property": "Mössbauer parameters", "of": {"nucleus": "119Sn"}, "method": {"name": "r²SCAN", "program": "dft", "known_error": "In our tests its isomer shifts missed 27 measured ones by 0.12 mm/s on average, and its splittings were typically a quarter off, and too large for tin(II)."}, "notes": ["The parameters are for atoms at rest. Velocities are for the γ ray of 23.87 keV. The splitting has the sign of eQVzz, for the excited level's tabulated quadrupole moment Q of −132 mb (Stone, IAEA, INDC(NDS)-0833, 2021).", "The hyperfine field rests on the calculated magnetic order, leaves out its orbital and dipolar parts, and isn't given as a value. At Sb in Pd₂MnSb it was 15% too large (Phys. Rev. C 13, OSTI 7362589).", "The isomer shift is against CaSnO₃ or SnO₂, from the density at the nucleus by a straight line that is fitted to the measured shifts of 27 sites. How well it ranks similar crystals hasn't been tested.", "Spin–orbit coupling is left out, which can move the gradients at and beside Sn. In our tests it moved some heavy elements' by next to nothing, and Bi's in Bi₂Se₃ by over half.", "The gradients are those of the magnetic state, whose order, uneven filling of the orbitals or slight distortion can give a site a gradient or an asymmetry that the structure's symmetry forbids.", "The remaining notes are on the crystal's structure and ground state.", "r²SCAN can give a metal moments that are too large, or that the real one lacks, and can choose the wrong order."], "values": {"sites": {"Sn": {"isomer_shift_mm_per_s": 1.44, "quadrupole_splitting_mm_per_s": 0.34, "Vzz_1e21_V_per_m2": -3.94, "asymmetry": 0.54, "Vzz_axis": "at 41° to its shortest bond (to Pd)", "contact_hyperfine_field_T": null}}}, "structure": {"cell": {"a": 4.686, "b": 4.918, "c": 6.439, "alpha": 73.06, "beta": 78.8, "gamma": 83.42}, "sites": [["Mn", "2i", 0.3381, 0.6613, 0.3407], ["Pd", "2i", 0.1117, 0.5465, 0.771], ["Pd", "2i", 0.2189, 0.1187, 0.5568], ["Pd", "2i", 0.447, 0.2152, 0.1118], ["Sn", "1a", 0, 0, 0]], "relaxed_in": "r²SCAN", "starting_structure": "a calculated one from the Alexandria database"}, "ground_state": {"method": "r²SCAN", "program": "dft", "energy_above_hull_meV_per_atom": 50, "magnetic_order": "antiferromagnetic"}, "notes_on_the_results": {"notes": ["At Sn the calculation gives a contact hyperfine field of size 9.0 T.", "By Löwdin's projections, Sn's valence shell holds 1.35 s and 2.84 p electrons, of which the p orbital along the axis of Vzz holds 0.97 electrons, and the two across it 0.94 each on average. These counts move charge from anions to cations, so they compare only between sites with like neighbours, and to about 0.03 electron. In our tests an imbalance of under 0.2 electron followed the gradient poorly. In a few test crystals an s electron was worth about +3.6 mm/s of shift, and a p electron −0.4."]}, "run_times": {"this_property": ["r²SCAN single point with electric field gradients, 2 runs (18 atoms, spin-polarised): 77 s (336 k-points) and 5.4 min (720 k-points) on 16 vCPUs (AMD EPYC).", "r²SCAN single point (18 atoms, 384 k-points, spin-polarised): 2.9 min on 16 vCPUs (AMD EPYC).", "Together these used 2.6 vCPU-hours."]}}